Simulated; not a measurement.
{"formula": "Ti5NbBi2", "space_group": "I4/mmm", "property": "a calculation that gave no result", "of": {"calculation": "magnetocrystalline anisotropy", "settings": {"functional": "r2SCAN", "self-consistent": false}}, "method": {"name": "magnetocrystalline anisotropy, for the crystal as relaxed in r²SCAN", "program": "dft"}, "notes": ["The remaining notes are on the crystal's structure and ground state.", "r²SCAN can give a metal moments that are too large, or that the real one lacks, and can choose the wrong order."], "caution": "The crystal's structure or ground state is in some doubt; see the notes after the results.", "structure": {"cell": {"a": 4.993, "c": 12.135}, "sites": [["Ti", "2a", 0, 0, 0], ["Ti", "8g", 0, 0.5, 0.1186], ["Nb", "2b", 0, 0, 0.5], ["Bi", "4e", 0, 0, 0.2491]], "relaxed_in": "r²SCAN", "starting_structure": "a calculated one from the Alexandria database"}, "ground_state": {"method": "r²SCAN", "program": "dft", "energy_above_hull_meV_per_atom": 39, "magnetic_order": "antiferromagnetic"}, "notes_on_the_results": {"notes": ["The anisotropy is not settled, since the spins' response to spin–orbit coupling could not be solved.", "The remaining notes are on the crystal's structure and ground state.", "Another structure of this formula, one built by analogy with a form of Ti₅NbSb₂, in space group P-4m2, lies 13 meV per atom below the crystal.", "In its magnetic order, a distortion strains the crystal by up to 0.2% and shifts atoms by up to 0.02 Å, which is averaged out in the structure that is given."]}, "run_times": {"this_calculation": ["r²SCAN single point with force-theorem magnetic anisotropy, stopped by an error, 2 runs (16 atoms, 144 k-points, spin-polarised): 2.8 to 6.3 min each on 16 vCPUs (Intel Xeon)."]}}